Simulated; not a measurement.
{"material": "amorphous SiO₂/largely crystalline HfO₂ with an oxide layer of 75% Mo and 25% La", "family": "dipole layers between amorphous silica and largely crystalline hafnia", "design": {"dopant": "Mo", "codopant": "La", "share": 25}, "added_cations_1e14_per_cm2": {"La": 1.81, "Mo": 5.44}, "method": "Learned potentials made this structure. NEP89 quenched the two films, and PET-MAD relaxed them, and then, with every mass set to 25 u, melted the middle of the stack at 5000 K, held it at 3200 K for 4.5 ps, cooled it to 1400 K in 9 ps and then to 100 K, and relaxed it. r²SCAN at 500 eV (PAW, Γ point, dipole correction) then relaxed it for up to 12 steps, towards 0.12 eV/Å. Atoms tagged 0 stayed where the potentials put them, and those tagged 2 moved as one body. The undoped stacks' and crystalline oxides' values were calculated beforehand in the DFT code, with the same PAW files. A threshold shift is the vacuum step of a blank, which is the same stack with a layer of HfO₂, less this stack's.", "check_against_measurements": "This method missed its check: for six elements, differences between mean shifts were 0.32 V off, where 0.25 was allowed and predicting no change gives 0.44. That supports a large change's direction, and not its size. The other quantities are unchecked. No measured shift was compared for Mo.", "limits": "There is no silicon channel, gate metal or fixed charge, and the layer was put at the interface by hand. The potentials have no explicit long-range electrostatics. PET-MAD's energies favour large dipoles more than r²SCAN's do, so it probably exaggerates differences between layers. The slab's free faces can set its gap. The melt's height is fixed by an assumed volume for each oxide, which the added thickness mostly repeats.", "note": "This is one small glass. Its step scatters from glass to glass by 0.6 to 1.2 V, depending on the layer, so only the mean of many is a prediction. A state's shares are as the DFT code divides it among the atoms, and another division would give other shares.", "zero_of_the_shifts": "The blank only adds HfO₂ to HfO₂, which should shift nothing, yet its vacuum step lies 0.26 ± 0.05 V from that of the stack with no layer, for an unknown cause. So the zero of these shifts is unsure by about that much, and those from the blank were mostly more negative than the measured ones.", "threshold_shift_of_all_cells_V": {"mean": -0.326, "standard_error": 0.084, "cells": 125, "mean_from_the_stack_with_no_layer": -0.053}, "r2SCAN": {"vacuum_step_hafnia_less_silica_eV": -2.722, "slab_gap_eV": 1.255, "highest_filled_state_shares": {"O": 0.94, "Si": 0.04, "Hf": 0.0, "La": 0.03, "Mo": 0.0}, "lowest_empty_state_shares": {"O": 0.39, "Si": 0.0, "Hf": 0.01, "La": 0.0, "Mo": 0.6}, "threshold_shift_V": 1.134, "largest_force_left_eV_per_angstrom": 0.127, "dopants": {"La": {"effective_coordination_number": 5.02, "oxygen_bond_angstrom": 2.365, "share_of_its_oxygens_on_Si": 0.25, "share_of_its_oxygens_on_Hf": 0.5}, "Mo": {"effective_coordination_number": 3.8, "oxygen_bond_angstrom": 1.776, "share_of_its_oxygens_on_Si": 0.05, "share_of_its_oxygens_on_Hf": 0.38}}, "Si_O_Si_bridges": 46, "oxygens_on_one_Si": 4, "O_O_bonds": 0}, "structure_from_the_learned_potentials": {"cell_angstrom": [10.5, 10.5, 31.0], "elements": "O Si O O Si O O O O O O O Si Si O O Si Si O O Si O O O O O O Si Si O Si Si O Si Si Si O Si O O O Si Si O O O O O Si Si O O Si Si O O O O O O Si O O O O Si O O O O Si O O O O Hf O O Hf O O O O O O O Hf O O O O O O Hf O O O O Hf O O O Hf Hf O O Hf Hf O O O O O O O O Hf O Hf O Hf Hf O Hf O Hf O Hf O Hf Hf O Hf O O Hf O Hf Hf O O Hf O Hf O O O O La O Mo Mo O O Mo O O O La Mo O O O O O O O Mo Mo O O O O", "tags": "11101010001001110000010010011111101100010101111100010010000101001011001012222211221111222121212211221211112221111112122212222121211121212221121111111111111111111111111111111", "positions_angstrom": [[2.187, 5.454, 10.007], [1.683, 6.582, 11.008], [10.489, 1.667, 11.064], [10.174, 3.996, 5.465], [6.43, 1.782, 11.907], [6.128, 1.006, 5.942], [5.754, 1.697, 10.422], [4.032, 7.667, 8.566], [0.287, 7.834, 7.78], [8.171, 8.088, 8.13], [6.105, 0.29, 12.455], [9.475, 1.37, 5.856], [5.433, 10.312, 6.837], [3.107, 4.158, 9.741], [9.578, 8.735, 10.141], [0.02, 8.658, 12.603], [9.619, 8.668, 8.53], [2.504, 10.096, 7.098], [2.319, 4.42, 5.843], [2.261, 8.677, 6.296], [0.765, 8.012, 6.236], [6.766, 6.908, 10.133], [1.303, 0.606, 6.725], [10.314, 9.224, 5.625], [8.368, 7.164, 12.118], [5.412, 8.695, 6.519], [7.575, 3.194, 5.766], [2.213, 4.751, 13.175], [5.088, 9.516, 12.15], [4.373, 4.298, 10.76], [6.811, 6.938, 11.744], [9.075, 2.296, 10.566], [9.646, 3.776, 10.053], [4.936, 7.294, 7.262], [5.019, 4.374, 12.258], [1.488, 2.274, 11.377], [6.409, 2.52, 8.069], [6.594, 1.3, 9.13], [6.242, 6.45, 7.709], [2.261, 2.799, 10.019], [8.523, 5.543, 8.688], [9.721, 7.839, 11.511], [10.264, 0.127, 6.509], [8.19, 1.355, 9.532], [1.439, 3.649, 12.301], [3.906, 9.424, 13.2], [6.119, 5.573, 12.32], [5.998, 8.191, 12.288], [9.132, 2.937, 6.173], [0.816, 5.0, 6.097], [6.099, 10.469, 8.32], [2.35, 8.015, 10.623], [6.217, 2.586, 6.444], [9.75, 4.507, 8.562], [2.069, 6.243, 12.557], [9.269, 3.171, 7.777], [0.504, 5.069, 7.695], [4.152, 6.164, 6.385], [0.719, 6.55, 5.532], [4.481, 9.488, 10.588], [3.755, 4.588, 6.616], [3.807, 4.552, 13.346], [2.544, 9.824, 8.69], [3.454, 4.271, 8.18], [0.085, 6.576, 10.92], [7.463, 6.754, 8.702], [5.69, 2.976, 12.692], [8.0, 2.282, 11.823], [3.888, 0.28, 6.696], [4.923, 3.544, 6.117], [3.4, 8.766, 9.619], [9.679, 10.195, 7.972], [8.968, 9.35, 19.829], [2.737, 2.403, 23.515], [0.011, 2.394, 23.71], [4.141, 7.644, 24.006], [2.769, 0.646, 25.466], [8.021, 0.646, 25.467], [7.671, 2.321, 21.357], [8.492, 9.181, 16.725], [0.005, 5.891, 23.714], [8.015, 4.145, 25.481], [0.342, 7.781, 17.906], [6.548, 0.604, 21.726], [9.677, 4.1, 18.026], [0.5, 9.742, 15.612], [9.388, 4.141, 24.006], [2.765, 4.143, 25.476], [0.33, 0.64, 25.525], [1.0, 9.433, 19.944], [2.728, 5.889, 23.518], [5.608, 7.803, 15.383], [7.978, 5.889, 23.52], [5.014, 3.966, 20.015], [7.988, 2.405, 23.52], [0.011, 9.389, 23.707], [3.792, 0.677, 21.936], [6.228, 2.275, 19.886], [1.478, 2.394, 25.098], [8.018, 7.642, 25.471], [1.962, 7.561, 15.855], [5.576, 7.649, 25.535], [2.33, 2.46, 21.448], [4.919, 7.868, 19.919], [1.432, 4.696, 14.629], [1.36, 4.302, 21.592], [4.141, 4.145, 24.005], [6.73, 2.397, 25.102], [5.257, 9.394, 23.714], [9.151, 4.041, 21.679], [0.79, 2.471, 19.946], [7.526, 2.638, 16.936], [9.099, 7.698, 21.879], [1.295, 0.695, 21.698], [6.289, 9.578, 19.768], [0.326, 7.642, 25.53], [4.985, 0.678, 20.298], [5.581, 0.645, 25.528], [9.393, 7.64, 24.003], [5.574, 4.145, 25.534], [7.672, 9.349, 21.378], [4.147, 0.647, 24.002], [2.766, 7.642, 25.473], [6.725, 5.894, 25.106], [5.262, 2.398, 23.713], [2.395, 9.439, 21.464], [5.254, 5.897, 23.719], [10.44, 7.689, 20.216], [2.735, 9.392, 23.517], [7.821, 5.869, 21.429], [10.479, 4.348, 20.08], [3.67, 2.349, 19.959], [1.477, 9.39, 25.098], [9.266, 4.882, 15.733], [7.987, 9.392, 23.518], [10.345, 0.645, 20.209], [0.323, 4.141, 25.532], [9.398, 0.641, 24.0], [6.728, 9.394, 25.1], [1.248, 6.008, 19.731], [9.1, 0.596, 21.87], [1.474, 5.889, 25.102], [3.884, 7.694, 21.799], [2.642, 5.94, 21.373], [3.847, 5.969, 16.616], [4.216, 5.885, 19.967], [7.091, 4.711, 18.757], [6.594, 4.275, 21.362], [1.77, 9.811, 13.374], [1.346, 7.614, 21.676], [7.957, 4.256, 17.329], [5.53, 6.6, 16.543], [2.232, 1.136, 12.18], [3.178, 7.735, 18.386], [2.149, 6.788, 17.341], [4.715, 3.765, 17.974], [5.09, 0.761, 18.071], [5.885, 7.364, 18.108], [7.468, 0.443, 18.098], [4.264, 2.18, 17.148], [8.686, 1.81, 19.691], [3.858, 4.122, 21.82], [9.167, 6.019, 19.948], [2.575, 1.961, 17.018], [10.187, 0.356, 18.0], [6.595, 7.456, 21.122], [1.486, 5.006, 17.296], [0.366, 4.161, 16.02], [10.2, 9.349, 17.067], [6.856, 5.362, 16.191], [4.93, 2.166, 15.589], [3.758, 9.537, 19.989], [0.171, 2.502, 15.898]]}, "structure_after_r2SCAN": {"cell_angstrom": [10.5, 10.5, 31.0], "elements": "O Si O O Si O O O O O O O Si Si O O Si Si O O Si O O O O O O Si Si O Si Si O Si Si Si O Si O O O Si Si O O O O O Si Si O O Si Si O O O O O O Si O O O O Si O O O O Si O O O O Hf O O Hf O O O O O O O Hf O O O O O O Hf O O O O Hf O O O Hf Hf O O Hf Hf O O O O O O O O Hf O Hf O Hf Hf O Hf O Hf O Hf O Hf Hf O Hf O O Hf O Hf Hf O O Hf O Hf O O O O La O Mo Mo O O Mo O O O La Mo O O O O O O O Mo Mo O O O O", "tags": "11101010001001110000010010011111101100010101111100010010000101001011001012222211221111222121212211221211112221111112122212222121211121212221121111111111111111111111111111111", "positions_angstrom": [[2.298, 5.492, 10.059], [1.724, 6.619, 11.012], [10.505, 1.729, 11.14], [10.174, 3.996, 5.465], [6.445, 1.736, 11.905], [6.128, 1.006, 5.942], [5.756, 1.666, 10.43], [4.032, 7.667, 8.566], [0.287, 7.834, 7.78], [8.171, 8.088, 8.13], [6.153, 0.234, 12.447], [9.475, 1.37, 5.856], [5.433, 10.312, 6.837], [3.167, 4.174, 9.75], [9.592, 8.721, 10.146], [0.024, 8.631, 12.626], [9.619, 8.668, 8.53], [2.504, 10.096, 7.098], [2.319, 4.42, 5.843], [2.261, 8.677, 6.296], [0.765, 8.012, 6.236], [6.771, 6.917, 10.133], [1.303, 0.606, 6.725], [10.314, 9.224, 5.625], [8.404, 7.133, 12.109], [5.412, 8.695, 6.519], [7.575, 3.194, 5.766], [2.302, 4.834, 13.191], [5.123, 9.468, 12.143], [4.483, 4.272, 10.709], [6.852, 6.901, 11.736], [9.084, 2.305, 10.582], [9.651, 3.781, 10.059], [4.936, 7.294, 7.262], [5.095, 4.339, 12.218], [1.498, 2.342, 11.467], [6.409, 2.52, 8.069], [6.594, 1.3, 9.13], [6.242, 6.45, 7.709], [2.276, 2.865, 10.118], [8.523, 5.543, 8.688], [9.75, 7.821, 11.506], [10.264, 0.127, 6.509], [8.196, 1.365, 9.549], [1.445, 3.698, 12.447], [3.948, 9.403, 13.207], [6.223, 5.504, 12.299], [6.006, 8.123, 12.312], [9.132, 2.937, 6.173], [0.816, 5.0, 6.097], [6.099, 10.469, 8.32], [2.357, 8.062, 10.632], [6.217, 2.586, 6.444], [9.75, 4.507, 8.562], [2.1, 6.312, 12.572], [9.269, 3.171, 7.777], [0.504, 5.069, 7.695], [4.152, 6.164, 6.385], [0.719, 6.55, 5.532], [4.516, 9.466, 10.589], [3.755, 4.588, 6.616], [3.883, 4.597, 13.281], [2.544, 9.824, 8.69], [3.454, 4.271, 8.18], [0.129, 6.57, 10.91], [7.463, 6.754, 8.702], [5.681, 2.915, 12.692], [8.005, 2.263, 11.84], [3.888, 0.28, 6.696], [4.923, 3.544, 6.117], [3.417, 8.776, 9.609], [9.679, 10.195, 7.972], [9.547, 10.228, 20.009], [3.279, 3.303, 23.664], [0.554, 3.294, 23.858], [4.684, 8.544, 24.154], [3.312, 1.546, 25.614], [8.563, 1.546, 25.615], [8.238, 3.213, 21.504], [8.948, 10.064, 16.923], [0.547, 6.791, 23.863], [8.557, 5.045, 25.629], [0.755, 8.616, 18.134], [7.104, 1.506, 21.874], [10.073, 4.963, 18.324], [0.93, 10.421, 15.702], [9.93, 5.041, 24.154], [3.307, 5.043, 25.624], [0.873, 1.539, 25.673], [1.583, 10.32, 20.109], [3.271, 6.788, 23.666], [5.907, 8.604, 15.429], [8.521, 6.789, 23.668], [5.596, 4.882, 20.174], [8.53, 3.305, 23.668], [0.554, 10.289, 23.855], [4.352, 1.568, 22.077], [6.801, 3.187, 20.038], [2.021, 3.294, 25.246], [8.56, 8.542, 25.619], [2.226, 8.152, 16.102], [6.119, 8.549, 25.684], [2.887, 3.358, 21.592], [5.495, 8.777, 20.033], [1.724, 4.957, 14.747], [1.932, 5.223, 21.721], [4.683, 5.045, 24.153], [7.272, 3.297, 25.251], [5.8, 10.294, 23.862], [9.716, 4.924, 21.824], [1.347, 3.361, 20.103], [7.895, 3.638, 17.203], [9.637, 8.595, 22.04], [1.862, 1.588, 21.843], [6.869, 10.497, 19.905], [0.869, 8.542, 25.678], [5.545, 1.585, 20.434], [6.123, 1.545, 25.676], [9.935, 8.54, 24.151], [6.116, 5.045, 25.682], [8.232, 10.254, 21.522], [4.689, 1.547, 24.15], [3.308, 8.542, 25.621], [7.267, 6.794, 25.254], [5.804, 3.298, 23.861], [2.97, 10.328, 21.607], [5.797, 6.797, 23.867], [10.983, 8.6, 20.374], [3.278, 10.292, 23.665], [8.375, 6.762, 21.571], [11.048, 5.241, 20.219], [4.237, 3.258, 20.118], [2.02, 10.289, 25.246], [9.771, 5.685, 16.001], [8.53, 10.292, 23.666], [10.921, 1.524, 20.348], [0.866, 5.041, 25.68], [9.94, 1.541, 24.148], [7.27, 10.294, 25.248], [1.848, 6.901, 19.795], [9.669, 1.492, 22.022], [2.016, 6.789, 25.25], [4.442, 8.608, 21.947], [3.219, 6.844, 21.515], [4.29, 6.772, 16.84], [4.796, 6.8, 20.133], [7.551, 5.764, 18.99], [7.163, 5.159, 21.554], [1.805, 9.807, 13.327], [1.907, 8.482, 21.814], [8.412, 5.235, 17.555], [5.934, 7.474, 16.654], [2.254, 1.196, 12.253], [3.598, 8.572, 18.527], [2.566, 7.495, 17.621], [5.257, 4.7, 18.159], [5.606, 1.704, 18.217], [6.289, 8.366, 18.16], [8.016, 1.407, 18.217], [4.757, 3.14, 17.324], [9.238, 2.646, 19.837], [4.42, 5.027, 21.978], [9.759, 6.915, 20.134], [3.052, 3.011, 17.19], [10.776, 1.151, 18.143], [7.157, 8.351, 21.229], [1.938, 5.672, 17.504], [0.791, 4.789, 16.282], [10.672, 10.151, 17.211], [7.335, 6.311, 16.358], [5.391, 3.168, 15.759], [4.329, 10.428, 20.118], [0.359, 3.174, 16.4]]}, "run_times": ["melt and quench of 2 cells with the learned potential PET-MAD, 64 runs (173 atoms): 2,351 to 5,609 s each on 4 vCPUs (AMD EPYC, Intel Xeon).", "r²SCAN relaxation, 127 runs (173 atoms): 161 to 933 s each on 16 vCPUs (AMD EPYC, Intel Xeon).", "HSE06 single point, 4 runs (173 atoms): 524 to 1,061 s each on 16 vCPUs (AMD EPYC, Intel Xeon)."]}